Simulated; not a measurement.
{"formula": "AlWO4", "space_group": "Cmmm", "property": "relaxed structure and formation energy", "method": {"name": "r²SCAN+U (U = 3 eV on W)", "program": "dft", "known_error": "On oxides and halides with a U in our tests, it missed measured formation enthalpies by 0.03 eV per atom and volumes by 1% on average."}, "notes": ["A learned potential took the relaxation's first steps, and DFT finished it. No distortion of lower symmetry was looked for, except any that an order of spins or orbitals brings, so the crystal may be unstable against one.", "The values with spin–orbit coupling rest on a further run, with no atom moved and the spins started along c. All the others leave it out.", "The hull is built from a list of measured and predicted phases of these elements, in the same method. Most of those were relaxed by a learned potential and then loosely by DFT, which in a few left the potential's cell as it was.", "The energies of the metals with a U, and of O₂, F₂ and Cl₂, each have a shift that is fitted to measured formation enthalpies.", "A label such as O1 counts that element's sites, in the structure's order.", "The formation energy is relative to fcc Al, W's fitted energy and O₂'s fitted energy.", "Its gap is called direct or indirect in the zone of the magnetic cell, which is twice as large as the crystal's primitive cell and folds its bands.", "The formation energy isn't corrected for spin–orbit coupling.", "The gap in r²SCAN+U may be too narrow, but a U on Mo or W can also open a gap in a crystal that is really a metal.", "The magnetic orders were compared without spin–orbit coupling, which is strong on W, and can change which is lowest.", "r²SCAN+U can choose the wrong magnetic order, or give one to a crystal that really has none.", "A U can give moments to a compound with one d electron that really has none, as it does the metal SrVO₃, and VO₂, whose ions really pair."], "caution": "Some of these results are doubtful; see the notes after them.", "values": {"formation_energy_eV_per_atom": -2.665, "energy_above_hull_meV_per_atom": 7, "band_gap_eV": 2.06, "gap_is_direct": false, "least_direct_gap_eV": 2.25, "density_g_per_cm3": 7.56, "volume_Å3_per_atom": 10.06, "magnetic_order": "antiferromagnetic", "kind_of_order_is_decided_in_this_method": true, "net_moment_μB_per_formula_unit": 0.0, "band_gap_with_spin_orbit_eV": 2.0, "dimensions_of_bonding": 3, "is_polar": false, "nearest_neighbours_Å": {"Al–O": 1.88, "W–O": 1.91}, "neighbours": {"Al": "6 O (2 at 1.88 and 4 at 1.93 Å) [AlO₆ octahedron, angles 80 to 100°]", "W": "6 O (2 at 1.91 and 4 at 2.01 Å) [WO₆ octahedron, angles 85 to 95°]", "O1": "1 W at 1.91 Å and 2 Al at 1.93 Å", "O2": "1 Al at 1.88 Å and 2 W at 2.01 Å"}, "shortest_distances_of_other_pairs_Å": {"Al–Al": 2.96, "W–W": 2.96, "Al–W": 3.48}, "lowest_mixture_of_other_formulas": [{"formula": "Al2O3", "space_group": "R-3c", "share_of_atoms": 0.417, "formation_energy_eV_per_atom": -3.397, "structure_is_from": "the Materials Project"}, {"formula": "W17O47", "space_group": "P2/m", "share_of_atoms": 0.41, "formation_energy_eV_per_atom": -2.182, "structure_is_from": "the Materials Project"}, {"formula": "WO2", "space_group": "P4_2/mnm", "share_of_atoms": 0.173, "formation_energy_eV_per_atom": -1.988, "structure_is_from": "the Materials Project"}], "energy_above_that_mixture_meV_per_atom": -11}, "measured": ["Measured at an unlisted temperature, in space group C2/m: a = 9.069 Å, b = 5.705 Å, c = 4.541 Å and β = 92.29° (Doumerc et al., Journal of Solid State Chemistry 14, 144, 1975; COD 1544388). The relaxed volume is 2.8% larger. The relaxed crystal is more symmetric than the measured one: its cell's shape differs by strains of up to 2.8%, and its atoms are displaced by up to 0.12 Å. The measured crystal has twice as many atoms in its primitive cell.", "Measured on AlWO4 (C2/m): density 7.69 g/cm³ (single crystal).", "Measured on AlWO4 (C2/m): volume 9.78 Å³/atom (diffraction)."], "structure": {"cell": {"a": 6.304, "b": 6.467, "c": 2.961}, "sites": [["Al", "2a", 0, 0, 0], ["W", "2c", 0.5, 0, 0.5], ["O", "4h", 0.1973, 0, 0.5], ["O", "4i", 0, 0.2906, 0]], "relaxed_in": "r²SCAN+U (U = 3 eV on W)", "before_relaxation": {"source": "a calculated one from the Materials Project", "space_group": "Cmmm", "cell": {"a": 6.343, "b": 6.643, "c": 2.822}, "sites": [["Al", "2a", 0, 0, 0], ["W", "2c", 0.5, 0, 0.5], ["O", "4h", 0.1983, 0, 0.5], ["O", "4i", 0, 0.2847, 0]]}}, "notes_on_the_results": {"notes": ["Two compounds that might be among its lowest competing phases, W₈O₂₁ (from the Materials Project, space group Pbam, with 116 atoms in its primitive cell) and W₂₅O₇₃ (from the Materials Project, space group P2/c, with 196 atoms in its primitive cell), went uncalculated, so the energy above the hull may be too low.", "The crystal lies 7 meV per atom above another structure of this formula, a measured one (COD 1544388) in space group C2/m. That structure has a formation energy of −2.673 eV per atom and 9.9 Å³ per atom, and is listed with 12 atoms in its primitive cell. On its own mesh of k-points, that structure's gap is 2.1 eV in r²SCAN+U.", "Occupations of the d shells' natural orbitals, out of 1 for each spin, with U = 3 eV on W: W, majority 0.95, 0.39, 0.35, 0.31, 0.28 and minority 0.37, 0.35, 0.27, 0.25, 0.18.", "The electrons with a U may settle in several states, and this is the lowest that a search found in this cell.", "A U works against bonds between atoms of Mo or W, and favours moments in their place: in our tests with r²SCAN, it removed the pairs of MoO₂'s measured structure, and took the real La₂Mo₂O₇ from 9 to 67 meV per atom above the hull. Here such atoms have moments and lie near enough to bond, so those moments, the structure and any gap may be false, and the crystal may seem more stable than it is."]}, "run_times": {"relaxation_and_ground_state": ["r²SCAN+U single point, 27 runs: from 2 s (6 atoms, 300 k-points, light settings) to 34 s (12 atoms, 7×7×7 k-mesh, spin-polarised) on 4 vCPUs, summing to 5.0 min.", "r²SCAN+U single point, 3 runs (24 atoms, spin-polarised): from 8 s (96 k-points, light settings) to 18 s (180 k-points) on 16 vCPUs (AMD EPYC), summing to 36 s.", "r²SCAN+U search for the lowest filling of the orbitals, 2 runs (spin-polarised, light settings): 8 s (6 atoms, 54 k-points) and 16 s (12 atoms, 3×3×3 k-mesh) on 4 vCPUs (AMD EPYC).", "r²SCAN+U relaxation, 3 runs (spin-polarised): from 16 s (6 atoms, 640 k-points, 6 steps) to 50 s (24 atoms, 36 k-points, 11 steps) on 16 vCPUs (AMD EPYC), summing to 91 s.", "r²SCAN+U relaxation, 3 runs (spin-polarised): from 49 s (12 atoms, 72 k-points, 7 steps) to 59 s (6 atoms, 144 k-points, 8 steps) on 4 vCPUs (Intel Xeon), summing to 2.7 min.", "r²SCAN+U single point with band energies, 2 runs (12 atoms, 7×7×7 k-mesh, spin-polarised): 6 s (bands at 19 k-points) and 8 s (bands at 108 k-points) on 16 vCPUs (AMD EPYC).", "r²SCAN+U+SOC single point with band energies (12 atoms, 4×4×4 k-mesh, bands at 12 k-points): 32 s on 16 vCPUs (AMD EPYC).", "Together these used 79 vCPU-minutes."]}}